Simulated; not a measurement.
{"formula": "NdNi9Si2", "space_group": "I4_1/amd", "property": "orbital make-up of the electronic states", "method": {"name": "r²SCAN, with Löwdin's projections of the states", "program": "our DFT code", "known_error": "In our tests on 61 crystals, our DFT code and VASP agreed within 0.05 eV on a centre and 1 point on a share nine times in ten, but another choice of orbitals often changes a share by 10 to 60% of itself, and typically moves a centre by 0.1 eV, or by 0.3 for an early metal's d and 0.7 for a metal's p."}, "notes": ["Our DFT code projects the states on free atoms' orbitals, made orthogonal by Löwdin's method, and our own script averages over energy, so counts and shares are approximate.", "A shell's centre is the mean energy of the middle 80% of its filled states, over all its element's atoms, and its marks are the means around their 10% and 90% points. Its count includes its share of the bonds, so a formally empty shell has one too.", "Energies are from the Fermi level, and states are counted down to −12 eV, or −17 for Nd 5d and Si 3p. A shell may have gaps between its marks, so its centre is a mean and needn't be a level. Weight in a distant band can pull a mark far out, and the centre too.", "Densities of states are of both spins, and are converged to about 5%, except beside narrow peaks and in dips. Those at the Fermi level are averaged over about 0.1 eV, so beside a steep edge they take in its tail.", "The rest of the states lies in shells that aren't named, such as most elements' outer s, or in no orbital, as between the atoms. Most metals' empty p shells aren't projected on, so their neighbours' counts and shares take in part of that weight.", "The d shell of Nd is wide enough to take in part of the neighbours' states, so its weight in the filled states and at the Fermi level can be too high.", "The remaining notes are on the crystal's structure and ground state.", "Nd is calculated as trivalent, with its 4f electrons held in the core, so their moment and levels are left out. Its PAW file is pslibrary's, regenerated with an added f projector that was set by agreement with VASP."], "structure": {"origin_choice": 2, "cell": {"a": 9.728, "c": 6.16}, "sites": [["Nd", "4a", 0, 0.75, 0.125], ["Ni", "4b", 0, 0.25, 0.375], ["Ni", "32i", 0.1249, 0.0463, 0.1887], ["Si", "8d", 0, 0, 0.5]], "relaxed_in": "r²SCAN", "starting_structure": "a calculated one from the Materials Project"}, "values": {"filled_shells": {"Nd 5d": {"electrons_per_atom": 2.4, "centre_eV": -2.84, "lower_mark_eV": -6.0, "upper_mark_eV": -0.8}, "Ni 3d": {"electrons_per_atom": 8.9, "centre_eV": -1.98, "lower_mark_eV": -3.8, "upper_mark_eV": -0.5}, "Si 3p": {"electrons_per_atom": 3.1, "centre_eV": -4.77, "lower_mark_eV": -6.8, "upper_mark_eV": -1.9}}, "states_at_the_fermi_level_per_eV_per_atom": 0.59, "mean_states_per_eV_per_atom_in_ranges_from_the_fermi_level": {"−1.5 to 0 eV": 1.88, "−0.3 to 0 eV": 1.12, "0 to 0.3 eV": 0.44, "0 to 1.5 eV": 0.53}, "shares_at_the_fermi_level_percent": {"Ni 3d": 78, "Si 3p": 5, "Nd 5d": 4, "the rest": 13}, "states_at_the_fermi_level_per_eV_per_atom_of_its_element": {"Nd 5d": 0.28, "Ni 3d": 0.62, "Si 3p": 0.17}}, "ground_state": {"method": "r²SCAN", "program": "our DFT code", "energy_above_hull_meV_per_atom": 0, "magnetic_order_without_4f_moments": "none"}, "notes_on_the_results": {"notes": ["Within 1.5 eV of the Fermi level the density of states, per eV and atom and averaged over about 0.1 eV, is highest (2.47) at −1.15 eV. Within 1.5 eV of the Fermi level it is lowest (0.41) at +0.20 eV."]}, "run_times": {"this_property": ["Our DFT code, r²SCAN single point with density of states (24 atoms, 7×7×7 k-mesh, 13×13×13 k-mesh for the density of states): 94 s on 16 vCPUs (AMD EPYC)."]}}